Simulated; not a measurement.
{"series": "Guests making the same hops into vacancies of amorphous TiB₂, in which only the guest changes", "guest": "In", "host": "amorphous TiB₂", "what": "One In atom on a site of Ti, hopping into a vacancy of that site's element beside it. A real glass needn't diffuse by vacancies, which can close up, above all when it's warm.", "method": "Plane-wave PAW DFT in our DFT code, in neutral cells at the host's own lattice, with a Gaussian smearing of 0.1 eV and no vibrational terms. r²SCAN relaxed the atoms to about 0.025 eV/Å, and ran climbing-image elastic bands to 0.06, at the one k-point (¼, ¼, ¼) and without the program's default test that a top has only one unstable direction. Its energies are single points with a search for lower electronic states, on a shifted 2×2×2 mesh, with a smooth cutoff centred on 510 eV, and are extrapolated to no smearing. PBEsol and RPBE have the same structures, scaled to the host's volume in that functional, with no relaxation or search of their own, so a very low barrier can come out negative. They start from r²SCAN's state, or for a foreign guest from V to Ni afresh, with a moment on it.", "search": "The learned potential PET-MAD-S 1.6 tried 24 random vacancies, each with up to three of its nearest like atoms. 24 stayed open at both ends of a hop with a barrier, and each took its easiest such hop. r²SCAN ran 12 of them for the host's own atom, and these are among those that it confirmed. So they aren't a fair sample of all its sites, and probably favour that atom over a guest. A guest starts from that atom's band. The potential also relaxed three bowed paths for it, and r²SCAN ran the lowest that went another way, if that was about as low. Other neighbours' hops, and the vacancy's way back round the guest, weren't tried.", "definitions": "The substitution energy is that of exchanging a host atom for the guest, with both elements as reservoirs. It and the binding count from any lower state to which the host relaxed once its atom was put back (host_settled_by_eV). A vacancy's formation energy is against its own element too. The binding is positive where the guest makes the vacancy cheaper to form. The barrier is the path's top over its start. The activation over the host's own atom is the guest's barrier, less that atom's on the same hop and less the binding. An element's reference is its crystal, relaxed in each functional: body-centred tetragonal In; hexagonal close-packed Ti. A rate is (kT/h) exp(−barrier/kT), with that prefactor assumed, for a guest that is already at the start. It ignores the hop back, and so is no rate of diffusion. Neighbours lie within 0.45 Å of the sum of the two covalent radii. Charges and volumes are Bader's, and are null where the program warned of unstable basins at or beside the guest, and for Be, whose charges proved erratic. Moments are Hirshfeld's, and in a host that is otherwise no magnet a small one on the cell alone may be an artefact. atoms_near lists those within 3.6 Å of the guest, by their x, y and z from it in Å. band is at the one k-point, and gives each image's distance of the guest from its start in Å, and its energy in eV. Of the other bands, an unfinished one was usually stopped as too high, so its top is no saddle, and one to no well ends under 0.05 eV below its top. band's_warnings are the program's own codes. estimated_change_at_a_relaxed_volume_eV comes from the pressures and the bulk modulus, and isn't included in any value.", "lab_check": "This sort of host hasn't been checked. In metallic glasses, changes between guests in the main method's mean activation over the host's own atom missed those in measured activation energies of diffusion by 105% of their size.", "known_errors": "Sites differ, and one guest's barriers in one host scatter by a median 60% of their mean. A missed path leaves a barrier too high. Twice as many bowed paths from another seed moved 48 barriers by a mean of 0.000 eV (0.0% of their mean size). Going from the one k-point to the mesh moved 1309 barriers of voids and vacancies by a mean of 0.05 eV (5% of their mean size), and a 3×3×3 mesh then moved 16 voids' barriers by a mean of 0.02 eV (1% of their mean size). VASP's r²SCAN, on the same structures, differed from 23 barriers by a mean of 0.005 eV (0.5% of their mean size). The test of a top's order left 13 voids' barriers unchanged, 12 of them in metallic glasses. Three more, in trial cells of nitrides, gave no comparison, as the repeat found a lower start. No larger cell was tried.", "the_host": {"cells": "3 periodic cells with no surface, chosen from four or five for a low energy and no strong Bragg peak, though so small a cell can be partly ordered or demixed. Learned potentials quenched them from the melt (NEP89, under 1 GPa, at about 100 and 500 K/ps). The learned PET-MAD-S 1.6 annealed each briefly and kept whichever of 450 or more local disturbances, swaps of unlike atoms among them, lowered it, and r²SCAN relaxed it to about zero stress. Such a glass can still settle further, and a deposited film can be more porous, less pure or crystalline.", "atoms_in_a_cell": {"B": 80, "Ti": 40}, "in_r²SCAN_without_spin": {"density_g_cm3": 4.17, "one_cell's_rough_bulk_modulus_GPa": 210, "states_at_the_Fermi_level_per_eV_and_atom": 0.28, "mean_Bader_charges_e": {"B": -0.72, "Ti": 1.43}}}, "over_the_hops": {"on_Ti_sites": {"substitution_energy_eV": {"count": 4, "mean": {"r²SCAN": 3.91, "PBEsol": 3.82, "RPBE": 3.9}, "r²SCAN's_range": [3.27, 4.3], "r²SCAN's_standard_error": 0.23, "methods'_agreement_beyond_0.05_eV": {"on_each_member's_sign": {"agree": 4, "disagree": 0}, "on_each_pair's_order": {"agree": 5, "disagree": 0, "too_close_to_tell": 1}}}, "binding_to_the_vacancy_eV": {"count": 4, "mean": {"r²SCAN": 0.42, "PBEsol": 0.35, "RPBE": 0.39}, "r²SCAN's_range": [0.05, 0.67], "r²SCAN's_standard_error": 0.13, "methods'_agreement_beyond_0.05_eV": {"on_each_member's_sign": {"agree": 3, "disagree": 0, "too_close_to_tell": 1}, "on_each_pair's_order": {"agree": 6, "disagree": 0}}}, "barrier_eV": {"count": 3, "mean": {"r²SCAN": 0.88, "PBEsol": 0.95, "RPBE": 0.86}, "r²SCAN's_range": [0.31, 1.25], "r²SCAN's_standard_error": 0.29, "methods'_agreement_beyond_0.05_eV": {"on_each_member's_sign": {"agree": 3, "disagree": 0}, "on_each_pair's_order": {"agree": 3, "disagree": 0}}}, "activation_over_the_host's_own_atom_eV": {"count": 3, "mean": {"r²SCAN": -1.38, "PBEsol": -1.24, "RPBE": -1.32}, "r²SCAN's_range": [-2.37, -0.7], "r²SCAN's_standard_error": 0.51, "methods'_agreement_beyond_0.05_eV": {"on_each_member's_sign": {"agree": 3, "disagree": 0}, "on_each_pair's_order": {"agree": 3, "disagree": 0}}}}}, "hops": [{"hop": 1, "cell": 2, "between_sites_of": "Ti", "no_barrier": "From both sites the guest relaxed to within 1 Å of one place, so it makes no hop between them.", "substitution_energy_eV": {"r²SCAN": 4.16, "PBEsol": 4.14, "RPBE": 4.14}, "binding_to_the_vacancy_eV": {"r²SCAN": 0.05, "PBEsol": 0.03, "RPBE": 0.05}, "barrier_of_the_host's_own_atom_eV": {"r²SCAN": 1.7, "PBEsol": 1.71, "RPBE": 1.64}, "vacancy's_formation_energy_with_no_guest_eV": {"r²SCAN": 2.41, "PBEsol": 2.81, "RPBE": 2.27}, "in_r²SCAN": {"with_no_vacancy": {"distance_from_the_site_Å": 0.5, "neighbours": {"B": {"count": 6, "shortest_Å": 2.36, "mean_Å": 2.48}, "Ti": {"count": 7, "shortest_Å": 2.77, "mean_Å": 3.03}}, "charge_e": 0.53, "volume_Å³": 15.6, "moment_μB": 0.0, "cell's_moment_μB": 0.5}, "at_the_start": {"neighbours": {"B": {"count": 8, "shortest_Å": 2.25, "mean_Å": 2.48}, "Ti": {"count": 6, "shortest_Å": 2.85, "mean_Å": 3.07}}, "charge_e": 0.72, "volume_Å³": 15.6, "moment_μB": 0.0, "atoms_near": "B -1.48 1.31 -1.08; B 0.35 -2.22 0.91; B 1.40 1.11 1.68; B 2.42 0.12 0.54; B 1.98 -1.53 0.23; B -0.08 2.08 1.43; B -2.28 -0.45 -1.05; B -0.59 -1.38 2.14; Ti -1.93 -2.06 0.37; B -1.60 2.38 0.31; Ti 0.71 -2.35 -1.58; Ti -0.47 -0.12 -3.03; Ti 0.76 2.30 -1.92; B 2.56 1.72 -0.41; B 1.48 2.65 0.82; Ti -0.23 0.49 3.15; B -1.76 -1.84 -2.03; Ti 1.79 -1.14 2.50"}}}, {"hop": 2, "cell": 2, "between_sites_of": "Ti", "doubts": ["Some of these results are doubtful; see the notes after them."], "barrier_eV": {"r²SCAN": 1.09, "PBEsol": 1.22, "RPBE": 1.07}, "end_over_start_eV": {"r²SCAN": 0.49, "PBEsol": 0.31, "RPBE": 0.46}, "substitution_energy_eV": {"r²SCAN": 3.27, "PBEsol": 3.14, "RPBE": 3.28}, "binding_to_the_vacancy_eV": {"r²SCAN": 0.67, "PBEsol": 0.57, "RPBE": 0.61}, "activation_over_the_host's_own_atom_eV": {"r²SCAN": -1.07, "PBEsol": -0.82, "RPBE": -1.03}, "barrier_of_the_host's_own_atom_eV": {"r²SCAN": 1.49, "PBEsol": 1.47, "RPBE": 1.5}, "vacancy's_formation_energy_with_no_guest_eV": {"r²SCAN": 3.32, "PBEsol": 3.61, "RPBE": 3.05}, "barrier_in_VASP_on_the_same_structures_eV": {"r²SCAN": 1.08}, "log10_of_the_hop's_rate_per_s": {"100 °C": {"r²SCAN": -1.8, "PBEsol": -3.6, "RPBE": -1.6, "spread": 2.0}, "400 °C": {"r²SCAN": 5.0, "PBEsol": 4.0, "RPBE": 5.1, "spread": 1.1}}, "in_r²SCAN": {"with_no_vacancy": {"distance_from_the_site_Å": 0.3, "neighbours": {"B": {"count": 6, "shortest_Å": 2.49, "mean_Å": 2.54}, "Ti": {"count": 6, "shortest_Å": 2.7, "mean_Å": 2.96}}, "charge_e": 0.5, "volume_Å³": 16.4, "moment_μB": 0.0}, "at_the_start": {"neighbours": {"B": {"count": 4, "shortest_Å": 2.42, "mean_Å": 2.44}, "Ti": {"count": 5, "shortest_Å": 2.68, "mean_Å": 2.91}}, "charge_e": 0.4, "volume_Å³": 17.4, "moment_μB": 0.0, "cell's_moment_μB": 0.3, "atoms_near": "B 1.06 -1.17 -1.84; B 1.44 -0.33 1.92; B 2.30 0.69 -0.34; B -0.82 2.25 0.64; Ti -1.31 -2.09 -1.04; B -2.49 -0.59 1.07; B 0.19 2.73 -0.63; Ti 1.51 1.99 1.34; Ti -0.66 -1.89 2.15; B 1.75 2.13 -1.07; Ti -0.78 -0.16 -2.86; B -2.33 1.60 0.96; Ti -1.94 2.04 -1.40; B -3.15 0.49 -0.17; B 0.63 0.78 3.04; B 1.00 -2.77 -1.39; B -2.74 -0.18 -1.79; B 3.28 0.38 1.11; B -2.39 0.48 2.51; B 1.55 -1.87 2.62"}, "at_the_top": {"neighbours": {"B": {"count": 6, "shortest_Å": 2.22, "mean_Å": 2.43}, "Ti": {"count": 3, "shortest_Å": 2.9, "mean_Å": 3.01}}, "charge_e": 0.8, "volume_Å³": 17.4, "moment_μB": 0.0, "atoms_near": "B -0.55 -1.11 -1.84; B -0.01 1.47 1.72; B -0.47 0.57 -2.25; B 0.05 -0.14 2.47; B 0.78 2.38 -0.61; B -0.44 -1.74 1.98; B 2.21 1.56 -0.84; B 1.65 2.14 0.91; Ti -2.19 -0.17 1.89; B 0.40 -2.47 -1.67; Ti -1.62 -2.54 0.16; B 0.61 -2.76 1.09; Ti -2.81 -0.31 -1.26; B 1.58 -2.78 -0.26; B -1.37 -0.47 -3.23; B 2.86 0.62 -2.10"}, "moving_most_across_the_top": "the guest", "at_the_end": {"neighbours": {"B": {"count": 4, "shortest_Å": 2.36, "mean_Å": 2.51}, "Ti": {"count": 4, "shortest_Å": 3.08, "mean_Å": 3.23}}, "charge_e": 0.94, "volume_Å³": 16.3, "moment_μB": 0.0}, "jump_Å": 3.8, "neighbours_left_behind": 9, "other_atoms_that_moved_over_1_Å": [], "band": [[0.0, 0.0], [0.3, 0.17], [0.6, 0.42], [1.1, 0.74], [1.4, 0.93], [2.0, 1.11], [2.4, 1.16], [2.9, 1.02], [3.2, 0.79], [3.6, 0.54], [3.8, 0.47]], "other_bands'_tops_eV": ["1.16"], "moved_with_spin": false, "rise_in_the_cell's_pressure_from_start_to_top_GPa": 0.36, "estimated_change_at_a_relaxed_volume_eV": {"barrier": -0.01}}, "notes_on_the_results": {"doubts": ["At the start, a host atom lies over 1 Å from its place in the hop of the host's own atom.", "At the end, a host atom lies over 1 Å from its place in the hop of the host's own atom."]}}, {"hop": 3, "cell": 3, "between_sites_of": "Ti", "barrier_eV": {"r²SCAN": 1.25, "PBEsol": 1.3, "RPBE": 1.18}, "end_over_start_eV": {"r²SCAN": 0.64, "PBEsol": 0.39, "RPBE": 0.54}, "substitution_energy_eV": {"r²SCAN": 3.91, "PBEsol": 3.84, "RPBE": 3.89}, "binding_to_the_vacancy_eV": {"r²SCAN": 0.44, "PBEsol": 0.34, "RPBE": 0.41}, "activation_over_the_host's_own_atom_eV": {"r²SCAN": -0.7, "PBEsol": -0.56, "RPBE": -0.7}, "barrier_of_the_host's_own_atom_eV": {"r²SCAN": 1.51, "PBEsol": 1.51, "RPBE": 1.46}, "vacancy's_formation_energy_with_no_guest_eV": {"r²SCAN": 3.97, "PBEsol": 4.35, "RPBE": 3.72}, "log10_of_the_hop's_rate_per_s": {"100 °C": {"r²SCAN": -4.1, "PBEsol": -4.7, "RPBE": -3.0, "spread": 1.7}, "400 °C": {"r²SCAN": 3.8, "PBEsol": 3.4, "RPBE": 4.3, "spread": 0.9}}, "in_r²SCAN": {"with_no_vacancy": {"distance_from_the_site_Å": 0.3, "neighbours": {"B": {"count": 7, "shortest_Å": 2.35, "mean_Å": 2.41}, "Ti": {"count": 6, "shortest_Å": 2.78, "mean_Å": 3.06}}, "charge_e": 0.81, "volume_Å³": 14.3, "moment_μB": 0.0}, "at_the_start": {"neighbours": {"B": {"count": 7, "shortest_Å": 2.32, "mean_Å": 2.43}, "Ti": {"count": 5, "shortest_Å": 2.87, "mean_Å": 3.09}}, "charge_e": 0.85, "volume_Å³": 15.1, "moment_μB": 0.0, "atoms_near": "B 1.62 0.56 1.57; B 1.23 0.84 -1.86; B -2.12 0.72 -0.85; B -2.21 -0.94 -0.48; B -1.08 2.03 -0.85; B 1.01 -1.01 2.01; B 1.47 -0.94 -1.87; B 0.00 1.82 -2.18; Ti 1.60 -2.37 0.22; B -1.12 0.21 2.74; Ti -1.49 -2.03 1.72; Ti -0.27 -2.40 -1.92; B -2.04 -0.72 -2.22; Ti 3.04 0.51 -0.54; B -0.67 1.85 2.47; B 1.06 2.15 2.23; Ti -2.94 0.67 1.44; B -0.97 3.39 0.21; B -0.59 -3.48 0.06"}, "at_the_top": {"neighbours": {"B": {"count": 7, "shortest_Å": 2.18, "mean_Å": 2.4}, "Ti": {"count": 2, "shortest_Å": 2.84, "mean_Å": 3.0}}, "charge_e": 0.99, "volume_Å³": 15.2, "moment_μB": 0.0, "atoms_near": "B 1.35 -1.17 1.24; B -1.82 0.66 -1.05; B 0.71 -0.59 -2.09; B -0.61 0.36 -2.36; B 0.60 0.99 2.18; B -1.64 2.00 0.05; B -1.10 0.57 2.29; B -2.33 -0.89 -1.29; Ti 2.60 -0.88 -0.74; B 2.13 0.23 1.87; B 1.43 2.35 1.46; Ti -2.99 -0.54 0.85; B -1.60 -1.07 2.51; B 0.60 -2.49 1.97; B 1.06 -2.32 -2.07; B -2.37 1.70 1.58; B -2.55 -2.38 -0.66; Ti -1.41 2.53 -2.06; B 2.45 2.61 0.14"}, "moving_most_across_the_top": "the guest", "at_the_end": {"neighbours": {"B": {"count": 7, "shortest_Å": 2.4, "mean_Å": 2.53}, "Ti": {"count": 4, "shortest_Å": 2.75, "mean_Å": 2.98}}, "charge_e": 0.74, "volume_Å³": 15.5, "moment_μB": 0.0}, "jump_Å": 2.45, "neighbours_left_behind": 9, "other_atoms_that_moved_over_1_Å": ["B 1.4"], "band": [[0.0, 0.0], [0.1, 0.22], [0.4, 0.59], [0.9, 1.06], [1.4, 1.22], [2.1, 0.89], [2.5, 0.66], [2.5, 0.51]], "moved_with_spin": false, "rise_in_the_cell's_pressure_from_start_to_top_GPa": 0.68, "estimated_change_at_a_relaxed_volume_eV": {"barrier": -0.03}}, "notes_on_the_results": {"doubts": ["At the end, a host atom lies over 1 Å from its place in the hop of the host's own atom."]}}, {"hop": 4, "cell": 3, "between_sites_of": "Ti", "barrier_eV": {"r²SCAN": 0.31, "PBEsol": 0.35, "RPBE": 0.33}, "end_over_start_eV": {"r²SCAN": 0.21, "PBEsol": 0.22, "RPBE": 0.22}, "substitution_energy_eV": {"r²SCAN": 4.3, "PBEsol": 4.17, "RPBE": 4.28}, "binding_to_the_vacancy_eV": {"r²SCAN": 0.52, "PBEsol": 0.44, "RPBE": 0.5}, "activation_over_the_host's_own_atom_eV": {"r²SCAN": -2.37, "PBEsol": -2.34, "RPBE": -2.25}, "barrier_of_the_host's_own_atom_eV": {"r²SCAN": 2.16, "PBEsol": 2.25, "RPBE": 2.08}, "vacancy's_formation_energy_with_no_guest_eV": {"r²SCAN": 3.67, "PBEsol": 3.9, "RPBE": 3.43}, "log10_of_the_hop's_rate_per_s": {"100 °C": {"r²SCAN": 8.8, "PBEsol": 8.2, "RPBE": 8.5, "spread": 0.6}, "400 °C": {"r²SCAN": 10.9, "PBEsol": 10.6, "RPBE": 10.7, "spread": 0.3}}, "in_r²SCAN": {"with_no_vacancy": {"distance_from_the_site_Å": 0.1, "neighbours": {"B": {"count": 8, "shortest_Å": 2.31, "mean_Å": 2.44}, "Ti": {"count": 7, "shortest_Å": 2.75, "mean_Å": 3.02}}, "charge_e": 0.73, "volume_Å³": 14.2, "moment_μB": 0.0}, "at_the_start": {"neighbours": {"B": {"count": 7, "shortest_Å": 2.26, "mean_Å": 2.44}, "Ti": {"count": 6, "shortest_Å": 2.71, "mean_Å": 3.13}}, "charge_e": 0.8, "volume_Å³": 15.2, "moment_μB": 0.0, "atoms_near": "B 2.02 1.01 -0.18; B -0.27 -1.51 1.70; B -1.80 1.34 -0.63; B -1.58 0.00 -1.89; B -1.93 1.08 1.20; B -0.75 -2.42 0.34; B 0.03 -0.51 -2.58; Ti 1.94 -0.29 1.86; Ti 0.31 2.02 -2.08; B 1.07 -1.83 -2.10; B 0.67 -2.85 -0.77; Ti -2.92 -1.04 0.38; B -1.62 2.61 0.75; B 1.63 2.72 -0.14; Ti -1.23 -2.34 -1.93; Ti 2.24 0.10 -2.46; Ti -1.18 -0.08 3.23"}, "at_the_top": {"neighbours": {"B": {"count": 6, "shortest_Å": 2.19, "mean_Å": 2.41}, "Ti": {"count": 3, "shortest_Å": 2.59, "mean_Å": 2.89}}, "charge_e": 0.8, "volume_Å³": 15.4, "moment_μB": 0.0, "atoms_near": "B -2.17 0.00 0.26; B 1.89 -0.17 -1.20; B -1.89 1.61 -0.07; B 1.51 1.62 -1.14; B -1.96 0.09 -1.55; B 0.94 -0.03 2.37; Ti 1.85 -1.63 0.81; B -0.45 -2.59 0.71; Ti -1.36 -1.21 2.31; B -0.81 2.86 -0.14; B 0.27 2.64 -1.47; B 1.73 1.46 2.03; Ti 0.17 0.84 -3.01; B -1.65 -1.15 -2.77; B -0.70 0.89 3.28; Ti 3.33 1.27 0.11; B 2.62 0.94 -2.26"}, "moving_most_across_the_top": "the guest", "at_the_end": {"neighbours": {"B": {"count": 7, "shortest_Å": 2.33, "mean_Å": 2.41}, "Ti": {"count": 5, "shortest_Å": 2.71, "mean_Å": 3.11}}, "charge_e": 0.88, "volume_Å³": 14.8, "moment_μB": 0.0}, "jump_Å": 2.13, "neighbours_left_behind": 8, "other_atoms_that_moved_over_1_Å": [], "band": [[0.0, 0.0], [0.3, 0.05], [0.7, 0.17], [1.1, 0.3], [1.5, 0.33], [1.8, 0.3], [2.1, 0.24]], "moved_with_spin": false, "rise_in_the_cell's_pressure_from_start_to_top_GPa": 0.05, "estimated_change_at_a_relaxed_volume_eV": {"barrier": 0.0}}}], "run_times": ["r²SCAN relaxations and elastic bands in our DFT code, for a hop into a vacancy, 4 runs (119 atoms): 24 to 36 s each on one H200.", "searches for lower electronic states, and single points in r²SCAN, PBEsol and RPBE, in our DFT code, 6 runs (119 to 120 atoms): 23 to 74 s each on one H200.", "a search for paths on the learned potential PET-MAD-S 1.6, 4 runs (119 atoms): 388 to 926 s each on 4 vCPUs (AMD EPYC, Intel Xeon).", "r²SCAN relaxations and elastic bands in our DFT code, for a hop into a vacancy, 4 runs (119 atoms): 14 to 59 s each on one H100.", "searches for lower electronic states, and single points in r²SCAN, PBEsol and RPBE, in our DFT code, 9 runs (119 to 120 atoms): 22 to 73 s each on one H100.", "r²SCAN relaxations in our DFT code, of a guest on the host's site, 4 runs (120 atoms): 62 to 120 s each on 8 vCPUs (AMD EPYC 9755).", "r²SCAN relaxation of an element's crystal in our DFT code, 2 runs (1 to 2 atoms): 12 to 19 s each on 8 vCPUs (AMD EPYC).", "PBEsol relaxation of an element's crystal in our DFT code, 2 runs (1 to 2 atoms): 8 to 16 s each on 8 vCPUs (AMD EPYC).", "RPBE relaxation of an element's crystal in our DFT code, 2 runs (1 to 2 atoms): 8 to 20 s each on 8 vCPUs (AMD EPYC)."]}